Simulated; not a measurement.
{"formula": "Sc6Pt5In", "space_group": "Cmmm", "property": "electric field gradients and quadrupole couplings", "method": {"name": "r²SCAN", "program": "dft", "known_error": "These runs use's own PAW data, which differ from the ground state's."}, "notes": ["The gradients are for atoms at rest. Vzz is the tensor's principal value of largest size. A coupling is the size of eQVzz/h, for the isotope's tabulated quadrupole moment Q (Stone, IAEA, INDC(NDS)-0833, 2021). A site's number counts its element's sites in the structure's order.", "Spin–orbit coupling is left out, which can move the gradients at and beside Pt and In. In our tests it moved some heavy elements' by next to nothing, and Bi's in Bi₂Se₃ by over half."], "caution": "Some of these results are doubtful; see the notes after them.", "structure": {"cell": {"a": 4.689, "b": 14.3, "c": 6.593}, "sites": [["Sc", "4k", 0, 0, 0.232], ["Sc", "8n", 0, 0.3268, 0.249], ["Pt", "2b", 0.5, 0, 0], ["Pt", "4i", 0, 0.1708, 0], ["Pt", "4j", 0, 0.1462, 0.5], ["In", "2c", 0.5, 0, 0.5]], "relaxed_in": "r²SCAN", "starting_structure": "a calculated one from the Alexandria database"}, "values": {"sites": {"Sc1": {"Vzz_1e21_V_per_m2": -1.3, "asymmetry": 0.8, "isotope": "45Sc", "quadrupole_coupling_size_MHz": 6.91, "highest_NQR_line_MHz": 1.38}, "Sc2": {"Vzz_1e21_V_per_m2": 1.49, "asymmetry": 0.13, "isotope": "45Sc", "quadrupole_coupling_size_MHz": 7.91, "highest_NQR_line_MHz": 1.69}, "Pt1": {"Vzz_1e21_V_per_m2": 10.8, "asymmetry": 0.47, "Vzz_axis": "along a"}, "Pt2": {"Vzz_1e21_V_per_m2": -1.79, "asymmetry": 0.9, "Vzz_axis": "along a"}, "Pt3": {"Vzz_1e21_V_per_m2": -9.59, "asymmetry": 0.32, "Vzz_axis": "along a"}, "In": {"Vzz_1e21_V_per_m2": -4.73, "asymmetry": 0.96, "isotope": "115In", "quadrupole_coupling_size_MHz": 88.2, "highest_NQR_line_MHz": 13.5}}}, "ground_state": {"method": "r²SCAN", "program": "dft", "energy_above_hull_meV_per_atom": 40, "magnetic_order": "none"}, "notes_on_the_results": {"notes": ["At Pt1, a coarser mesh of k-points changes the gradient by 12%.", "At Pt2, a coarser mesh of k-points changes the gradient by 19%.", "By Löwdin's projections in the DFT code, Pt1's d orbitals hold 9.03 electrons, and dxy + dx²−y² − (dxz + dyz)/2 − dz² is +0.02, with z along the axis of Vzz; Pt2's d orbitals hold 9.04 electrons, and dxy + dx²−y² − (dxz + dyz)/2 − dz² is −0.02, with z along the axis of Vzz; Pt3's d orbitals hold 9.04 electrons, and dxy + dx²−y² − (dxz + dyz)/2 − dz² is +0.01, with z along the axis of Vzz. These counts move charge from anions to cations, so they compare only between sites with like neighbours, and to about 0.03 electron. A positive imbalance makes Vzz more positive, but uneven p orbitals, which aren't counted, often outweigh it.", "The gradient at Pt1, Pt2 and Pt3 is what is left of large parts that cancel.", "At Sc1, Sc2 and In, a coarser mesh of k-points may change the gradient by up to a quarter, or by 0.04 × 10²¹ V/m² where it is small.", "We haven't compared a gradient at Pt1, Pt2 and Pt3 with measurement, so the known error doesn't cover it.", "Where the asymmetry is near 1, Vzz's sign and axis say little."]}, "run_times": {"this_property": ["r²SCAN single point with electric field gradients (12 atoms, 900 k-points): 2.3 min on 4 vCPUs (Intel Xeon).", "r²SCAN single point with electric field gradients on a coarser k-mesh as a check (12 atoms, 384 k-points): 44 s on 4 vCPUs (Intel Xeon).", "r²SCAN single point (12 atoms, 384 k-points): 32 s on 4 vCPUs (AMD EPYC).", "Together these used 14 vCPU-minutes."]}}